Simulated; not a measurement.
{"formula": "NdPtGa", "space_group": "Pnma", "property": "plasma frequency and Fermi velocity", "method": {"name": "r²SCAN", "program": "Our DFT code and BoltzTraP2 26.3.1", "known_error": "In our tests on 28 metals, its plasma frequencies missed the measured ones by 13% in the median and were mostly too high, most of all in the magnets Fe and FeSn, at 1.7 and 2.6 times the measured."}, "notes": ["BoltzTraP2 interpolated the bands from 959 irreducible k-points. The sums over the Fermi surface are at 300 K, without spin–orbit coupling. The plasma frequency is Drude's, unscreened. All electrons are taken to have one mean free path λ, which isn't calculated. Correlations that make electrons heavier are left out.", "The remaining notes are on the crystal's structure and ground state.", "Nd is calculated as trivalent, with its 4f electrons held in the core, so their moment and levels are left out. Its PAW file is pslibrary's, regenerated with an added f projector that was set by agreement with VASP.", "The ground state's values with spin–orbit coupling are our DFT code's without it, plus the changes that VASP finds in r²SCAN, since our DFT code can't add it with our PAW files that hold 4f electrons in the core."], "caution": "The crystal's structure or ground state is in some doubt; see the notes after the results.", "structure": {"cell": {"a": 7.179, "b": 4.482, "c": 7.735}, "sites": [["Nd", "4c", 0.0176, 0.25, 0.1973], ["Pt", "4c", 0.2856, 0.25, 0.9037], ["Ga", "4c", 0.1693, 0.25, 0.5767]], "relaxed_in": "r²SCAN", "starting_structure": "a calculated one from the Materials Project"}, "values": {"plasma_frequency_eV": 3.56, "rms_fermi_velocity_1e5_m_per_s": 4.32, "resistivity_times_mean_free_path_1e-16_ohm_m2": 18.0, "lowest_plasma_frequency_eV": 2.92, "highest_plasma_frequency_eV": 3.99, "resistivity_times_mean_free_path_along_best_axis_1e-16_ohm_m2": 14.7, "resistivity_times_mean_free_path_along_worst_axis_1e-16_ohm_m2": 26.6}, "ground_state": {"method": "r²SCAN", "program": "our DFT code", "energy_above_hull_meV_per_atom": 0, "magnetic_order_without_4f_moments": "none"}, "notes_on_the_results": {"notes": ["The plasma frequency is 3.99 eV along b, 3.69 along a and 2.92 along c, with a root mean square of 3.56. On their own k-mesh, these sums have 0.54 states per eV and atom at the Fermi level.", "The resistivity times λ is 14.7 × 10⁻¹⁶ Ω m² along b, 16.6 along a and 26.6 along c, with a harmonic mean of 18.0.", "The remaining notes are on the crystal's structure and ground state.", "Learned potentials relaxed some other structures of this formula and put them higher, and DFT didn't calculate them, so one may still be lower."]}, "run_times": {"this_property": ["Our DFT code, r²SCAN single point with band energies, 7 runs (12 atoms, 200 k-points): from 13 s (bands at 69 k-points) to 43 s (bands at 959 k-points) on 16 vCPUs (AMD EPYC), summing to 2.6 min.", "BoltzTraP2, band interpolation and Boltzmann transport, 4 runs (12 atoms, 8 bands): from 3 s (69 irreducible k-points) to 10 s (959 irreducible k-points) on 4 vCPUs (AMD EPYC), summing to 21 s.", "Together these used 44 vCPU-minutes."]}}